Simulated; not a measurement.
{"material": "amorphous SiO₂/largely crystalline HfO₂ with an oxide layer of 75% V and 25% Mg", "family": "dipole layers between amorphous silica and largely crystalline hafnia", "design": {"dopant": "Mg", "codopant": "V", "share": 75}, "added_cations_1e14_per_cm2": {"Mg": 1.81, "V": 5.44}, "method": "Learned potentials made this structure. NEP89 quenched the two films, and PET-MAD relaxed them, and then, with every mass set to 25 u, melted the middle of the stack at 5000 K, held it at 3200 K for 4.5 ps, cooled it to 1400 K in 9 ps and then to 100 K, and relaxed it. r²SCAN at 500 eV (PAW, Γ point, dipole correction) then relaxed it for up to 12 steps, towards 0.12 eV/Å. Atoms tagged 0 stayed where the potentials put them, and those tagged 2 moved as one body. The undoped stacks' and crystalline oxides' values were calculated beforehand in the DFT code, with the same PAW files. A threshold shift is the vacuum step of a blank, which is the same stack with a layer of HfO₂, less this stack's.", "check_against_measurements": "This method missed its check: for six elements, differences between mean shifts were 0.32 V off, where 0.25 was allowed and predicting no change gives 0.44. That supports a large change's direction, and not its size. The other quantities are unchecked. No measured shift was compared for V.", "limits": "There is no silicon channel, gate metal or fixed charge, and the layer was put at the interface by hand. The potentials have no explicit long-range electrostatics. PET-MAD's energies favour large dipoles more than r²SCAN's do, so it probably exaggerates differences between layers. The slab's free faces can set its gap. The melt's height is fixed by an assumed volume for each oxide, which the added thickness mostly repeats.", "note": "This is one small glass. Its step scatters from glass to glass by 0.6 to 1.2 V, depending on the layer, so only the mean of many is a prediction. A state's shares are as the DFT code divides it among the atoms, and another division would give other shares.", "zero_of_the_shifts": "The blank only adds HfO₂ to HfO₂, which should shift nothing, yet its vacuum step lies 0.26 ± 0.05 V from that of the stack with no layer, for an unknown cause. So the zero of these shifts is unsure by about that much, and those from the blank were mostly more negative than the measured ones. This layer's mean shift is negative from the blank and positive from the stack with no layer, so the calculation doesn't show which way it moves a threshold.", "threshold_shift_of_all_cells_V": {"mean": -0.154, "standard_error": 0.07, "cells": 122, "mean_from_the_stack_with_no_layer": 0.121}, "r2SCAN": {"vacuum_step_hafnia_less_silica_eV": 0.436, "slab_gap_eV": 0.53, "highest_filled_state_shares": {"Si": 0.0, "O": 0.95, "Hf": 0.04, "V": 0.0, "Mg": 0.0}, "lowest_empty_state_shares": {"Si": 0.0, "O": 0.26, "Hf": 0.01, "V": 0.72, "Mg": 0.0}, "threshold_shift_V": -2.457, "largest_force_left_eV_per_angstrom": 6.25, "dopants": {"Mg": {"effective_coordination_number": 5.12, "oxygen_bond_angstrom": 2.071, "share_of_its_oxygens_on_Si": 0.1, "share_of_its_oxygens_on_Hf": 0.9}, "V": {"effective_coordination_number": 3.79, "oxygen_bond_angstrom": 1.704, "share_of_its_oxygens_on_Si": 0.18, "share_of_its_oxygens_on_Hf": 0.59}}, "Si_O_Si_bridges": 45, "oxygens_on_one_Si": 6, "O_O_bonds": 0}, "structure_from_the_learned_potentials": {"cell_angstrom": [10.5, 10.5, 29.0], "elements": "Si O O Si O O Si O O O O O O O O O O O Si Si O Si O O O O Si Si O O Si O O Si Si O Si O Si Si O O O O Si Si O O O O O O O Si Si O O O Si Si Si O O Si O O O Si O O O Si O Hf Hf O Hf O O O Hf O O Hf O O O O O O Hf Hf Hf O O O O Hf O Hf Hf O O Hf Hf O O Hf O Hf Hf O Hf O Hf O Hf O O O O O Hf O O Hf O O O Hf O O O O O O O O O O O Hf O Hf V O V V O O O O V O O Mg O O O O Mg V O O O O O V O", "tags": "1101100101110010011011110110010001000101000001111001001000110110100010101112221221122122211212112222111212211222211211112211221211212112212211121111111111111111111111111", "positions_angstrom": [[4.087, 9.729, 11.159], [3.483, 6.753, 9.503], [6.627, 9.704, 5.158], [9.392, 1.123, 10.711], [4.475, 9.581, 14.383], [6.718, 4.893, 7.352], [4.509, 2.993, 8.065], [5.884, 2.918, 8.912], [7.6, 8.615, 7.45], [0.044, 0.582, 11.762], [5.36, 5.789, 11.154], [6.997, 9.505, 10.0], [5.556, 5.339, 5.015], [1.045, 4.351, 5.676], [3.989, 9.708, 9.567], [8.348, 3.036, 8.015], [1.243, 9.675, 5.289], [7.514, 4.59, 9.99], [1.539, 5.054, 11.779], [0.204, 8.68, 6.065], [4.261, 8.182, 11.604], [6.844, 10.225, 11.436], [2.764, 10.403, 11.826], [1.746, 3.782, 12.793], [4.457, 6.346, 7.134], [7.951, 0.925, 11.434], [4.017, 6.68, 11.02], [7.862, 9.688, 6.235], [9.864, 2.401, 5.978], [0.391, 5.989, 12.409], [4.021, 10.445, 8.175], [7.293, 3.114, 5.567], [2.915, 6.08, 5.042], [0.808, 2.956, 9.639], [3.371, 5.82, 8.197], [4.822, 3.277, 6.486], [7.117, 3.914, 8.596], [9.55, 0.24, 9.337], [1.555, 5.878, 5.931], [6.922, 5.884, 10.748], [3.652, 4.265, 8.614], [3.831, 10.454, 5.054], [1.917, 5.953, 7.512], [3.85, 1.557, 8.264], [6.113, 4.17, 6.013], [1.442, 0.297, 10.968], [6.98, 7.019, 9.6], [9.136, 5.144, 14.633], [5.301, 0.243, 11.517], [1.891, 1.73, 5.907], [5.171, 9.845, 7.193], [1.723, 1.665, 10.111], [8.015, 0.734, 6.723], [0.844, 2.901, 6.412], [6.095, 9.69, 14.178], [9.223, 9.119, 5.557], [2.683, 10.059, 7.339], [0.941, 3.118, 8.025], [10.344, 9.311, 9.145], [7.693, 8.358, 9.074], [2.395, 0.167, 5.852], [2.91, 5.886, 11.87], [6.86, 9.274, 12.783], [8.362, 2.306, 6.544], [1.162, 9.459, 10.07], [4.749, 7.971, 5.135], [0.517, 7.113, 5.674], [4.431, 6.442, 5.52], [9.245, 8.199, 9.56], [0.293, 8.938, 7.672], [9.823, 2.628, 10.277], [5.069, 9.499, 5.594], [10.169, 0.489, 20.309], [4.431, 2.151, 19.791], [4.711, 4.743, 15.91], [3.676, 9.144, 22.166], [4.794, 7.395, 22.455], [6.159, 0.392, 23.927], [1.252, 4.366, 10.339], [3.675, 5.649, 22.166], [4.791, 0.394, 22.452], [9.471, 8.107, 13.427], [2.137, 3.819, 19.222], [7.457, 9.138, 23.555], [3.676, 2.146, 22.164], [9.914, 7.303, 20.235], [8.927, 5.641, 22.167], [6.203, 2.138, 21.969], [8.601, 0.388, 23.977], [6.144, 7.759, 17.919], [2.384, 9.885, 14.632], [2.209, 9.142, 23.559], [9.486, 5.495, 19.327], [3.352, 3.896, 23.979], [5.136, 7.394, 20.37], [5.364, 4.584, 17.689], [8.601, 3.887, 23.976], [4.791, 3.897, 22.452], [8.606, 7.39, 23.983], [7.454, 2.138, 23.553], [0.299, 1.299, 16.061], [3.755, 3.316, 14.643], [2.557, 1.282, 19.542], [2.206, 2.145, 23.554], [2.707, 10.473, 17.978], [0.91, 3.895, 23.928], [8.928, 9.138, 22.166], [9.802, 9.126, 19.451], [3.593, 6.2, 18.738], [10.045, 7.39, 22.458], [10.041, 3.89, 22.453], [0.957, 9.133, 21.975], [7.456, 5.639, 23.555], [10.064, 3.816, 20.243], [5.879, 9.101, 19.72], [3.358, 7.397, 23.985], [0.686, 2.154, 19.812], [4.47, 1.716, 17.755], [4.802, 4.011, 20.344], [5.024, 0.361, 20.353], [6.205, 9.136, 21.971], [6.164, 7.39, 23.929], [0.235, 5.065, 16.179], [2.53, 4.752, 16.604], [6.16, 3.893, 23.927], [2.206, 5.645, 23.558], [6.901, 0.517, 17.128], [0.953, 2.138, 21.971], [6.488, 2.973, 15.917], [4.813, 8.291, 16.513], [6.204, 5.64, 21.97], [1.178, 9.383, 18.491], [0.954, 5.639, 21.973], [1.96, 1.301, 13.792], [7.581, 5.591, 19.398], [3.352, 0.396, 23.977], [8.926, 2.137, 22.163], [6.45, 0.809, 14.207], [0.915, 7.389, 23.934], [0.91, 0.394, 23.928], [8.901, 1.704, 15.218], [5.65, 5.646, 19.485], [9.437, 8.48, 17.581], [10.042, 0.389, 22.453], [6.174, 1.955, 17.495], [9.403, 4.652, 17.452], [0.341, 7.354, 13.615], [2.189, 2.902, 14.191], [1.659, 8.45, 13.419], [2.749, 8.85, 16.323], [0.446, 9.933, 15.428], [4.411, 9.497, 18.2], [7.749, 5.049, 13.705], [0.837, 6.108, 18.037], [4.352, 6.603, 15.696], [0.692, 8.347, 16.794], [7.569, 3.286, 13.374], [0.807, 3.232, 15.297], [6.55, 2.354, 19.035], [6.382, 5.307, 14.603], [7.649, 8.992, 17.262], [2.351, 5.22, 18.293], [7.745, 5.942, 12.164], [7.765, 9.45, 19.323], [2.329, 0.967, 16.248], [0.156, 1.674, 17.916], [0.528, 6.88, 15.355], [7.396, 2.149, 14.683], [6.586, 8.875, 15.488]]}, "structure_after_r2SCAN": {"cell_angstrom": [10.5, 10.5, 29.0], "elements": "Si O O Si O O Si O O O O O O O O O O O Si Si O Si O O O O Si Si O O Si O O Si Si O Si O Si Si O O O O Si Si O O O O O O O Si Si O O O Si Si Si O O Si O O O Si O O O Si O Hf Hf O Hf O O O Hf O O Hf O O O O O O Hf Hf Hf O O O O Hf O Hf Hf O O Hf Hf O O Hf O Hf Hf O Hf O Hf O Hf O O O O O Hf O O Hf O O O Hf O O O O O O O O O O O Hf O Hf V O V V O O O O V O O Mg O O O O Mg V O O O O O V O", "tags": "1101100101110010011011110110010001000101000001111001001000110110100010101112221221122122211212112222111212211222211211112211221211212112212211121111111111111111111111111", "positions_angstrom": [[4.154, 9.805, 11.178], [3.526, 6.764, 9.489], [6.627, 9.704, 5.158], [9.435, 1.18, 10.698], [4.438, 9.933, 13.899], [6.718, 4.893, 7.352], [4.509, 2.993, 8.065], [5.886, 2.918, 8.902], [7.6, 8.615, 7.45], [0.101, 0.653, 11.727], [5.436, 5.871, 11.157], [7.062, 9.503, 10.027], [5.556, 5.339, 5.015], [1.045, 4.351, 5.676], [4.033, 9.74, 9.576], [8.348, 3.036, 8.015], [1.243, 9.675, 5.289], [7.512, 4.584, 9.986], [1.563, 5.174, 11.712], [0.204, 8.68, 6.065], [4.309, 8.239, 11.575], [6.909, 10.246, 11.46], [2.828, 10.526, 11.772], [1.692, 3.865, 12.688], [4.457, 6.346, 7.134], [8.01, 0.954, 11.424], [4.08, 6.74, 11.008], [7.862, 9.688, 6.235], [9.864, 2.401, 5.978], [0.465, 6.185, 12.308], [4.021, 10.445, 8.175], [7.293, 3.114, 5.567], [2.915, 6.08, 5.042], [0.824, 3.047, 9.644], [3.371, 5.82, 8.197], [4.822, 3.277, 6.486], [7.117, 3.914, 8.596], [9.593, 0.307, 9.309], [1.555, 5.878, 5.931], [6.988, 5.919, 10.721], [3.652, 4.265, 8.614], [3.831, 10.454, 5.054], [1.917, 5.953, 7.512], [3.85, 1.557, 8.264], [6.113, 4.17, 6.013], [1.503, 0.4, 10.94], [7.066, 7.019, 9.55], [9.293, 5.199, 14.52], [5.39, 0.314, 11.455], [1.891, 1.73, 5.907], [5.171, 9.845, 7.193], [1.771, 1.795, 10.125], [8.015, 0.734, 6.723], [0.844, 2.901, 6.412], [6.034, 9.768, 14.174], [9.223, 9.119, 5.557], [2.683, 10.059, 7.339], [0.941, 3.118, 8.025], [10.387, 9.376, 9.144], [7.752, 8.386, 9.079], [2.395, 0.167, 5.852], [2.982, 5.92, 11.843], [6.901, 9.323, 12.82], [8.362, 2.306, 6.544], [1.224, 9.564, 10.028], [4.749, 7.971, 5.135], [0.517, 7.113, 5.674], [4.431, 6.442, 5.52], [9.302, 8.257, 9.574], [0.293, 8.938, 7.672], [9.845, 2.698, 10.276], [5.069, 9.499, 5.594], [10.259, 0.872, 20.21], [4.755, 2.521, 19.709], [4.905, 4.872, 15.723], [3.717, 9.495, 22.074], [4.835, 7.747, 22.363], [6.2, 0.744, 23.835], [1.245, 4.503, 10.264], [3.716, 6.0, 22.075], [4.832, 0.746, 22.36], [9.62, 8.42, 13.174], [2.216, 4.62, 19.156], [7.498, 9.489, 23.464], [3.717, 2.498, 22.073], [10.014, 7.67, 20.135], [8.968, 5.993, 22.075], [6.244, 2.49, 21.877], [8.642, 0.74, 23.886], [6.393, 7.772, 18.058], [2.554, 10.006, 14.616], [2.25, 9.494, 23.468], [9.659, 5.839, 19.29], [3.393, 4.248, 23.887], [5.161, 7.699, 20.292], [5.466, 4.898, 17.553], [8.642, 4.238, 23.885], [4.832, 4.248, 22.361], [8.647, 7.742, 23.892], [7.495, 2.489, 23.461], [0.473, 1.449, 16.022], [3.804, 3.5, 14.534], [2.742, 1.874, 19.331], [2.247, 2.496, 23.463], [2.948, 10.795, 17.999], [0.951, 4.246, 23.837], [8.969, 9.489, 22.074], [9.911, 9.501, 19.371], [3.904, 6.898, 18.093], [10.086, 7.741, 22.366], [10.082, 4.241, 22.362], [0.998, 9.484, 21.884], [7.497, 5.99, 23.464], [10.181, 4.134, 20.152], [6.0, 9.422, 19.772], [3.399, 7.748, 23.894], [0.794, 2.493, 19.733], [4.735, 1.917, 17.668], [4.883, 4.41, 20.207], [5.047, 0.658, 20.273], [6.246, 9.488, 21.88], [6.205, 7.742, 23.837], [0.376, 5.301, 16.041], [2.527, 5.034, 16.47], [6.201, 4.244, 23.835], [2.247, 5.996, 23.467], [7.176, 0.724, 17.07], [0.994, 2.49, 21.879], [6.68, 3.132, 15.831], [4.74, 7.992, 16.912], [6.245, 5.991, 21.879], [1.339, 9.792, 18.434], [0.995, 5.99, 21.881], [2.007, 1.428, 13.786], [7.758, 5.787, 19.392], [3.393, 0.747, 23.885], [8.967, 2.489, 22.071], [6.625, 0.853, 14.251], [0.956, 7.741, 23.842], [0.951, 0.746, 23.836], [9.082, 1.828, 15.132], [5.854, 6.027, 19.371], [9.543, 8.871, 17.51], [10.083, 0.74, 22.362], [6.423, 2.141, 17.411], [9.625, 5.031, 17.412], [0.43, 7.593, 13.474], [2.244, 3.045, 14.094], [1.802, 8.6, 13.338], [2.92, 8.974, 16.298], [0.608, 10.082, 15.407], [4.613, 9.7, 18.184], [7.919, 5.074, 13.586], [1.008, 6.658, 17.831], [4.489, 6.684, 15.359], [0.822, 8.592, 16.777], [7.701, 3.327, 13.273], [0.937, 3.394, 15.242], [6.773, 2.65, 18.952], [6.597, 5.379, 14.522], [7.676, 9.166, 17.217], [2.508, 5.805, 18.044], [7.881, 6.018, 12.084], [7.859, 9.743, 19.285], [2.516, 1.121, 16.227], [0.283, 2.037, 17.824], [0.504, 7.114, 15.207], [7.559, 2.211, 14.625], [6.282, 8.99, 15.585]]}, "run_times": ["melt and quench of 2 cells with the learned potential PET-MAD, 64 runs (169 atoms): 4,422 to 5,879 s each on 4 vCPUs (AMD EPYC).", "r²SCAN relaxation, 128 runs (169 atoms): 109 to 1,428 s each on 16 vCPUs (AMD EPYC, Intel Xeon).", "HSE06 single point, 4 runs (169 atoms): 686 to 1,022 s each on 16 vCPUs (AMD EPYC)."]}